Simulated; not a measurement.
{"step": "cyclo[CH(SiCl3)CHCHCHCH]* → cyclo[CH(SiCl2)CHCHCHCH]* + Cl*", "face": "TaSi₂(10-12)", "about": "Part of a network of reactions for the thermal atomic layer deposition of TaSi2 on itself. The slab was cut from the crystal at rev-vdW-DF2's lattice (a = 4.800, c = 6.586 Å), and is 7.6 Å thick, with its lowest 52% of atoms held and Si outermost. In rev-vdW-DF2 it had the lowest surface energy of 24 endings of 6 low-index faces that aren't polar, each in its smallest cell, at chemical potentials midway between those of the film's equilibria with its two neighbouring solids. In rev-vdW-DF2's tests of this slab with Cl, CO and an adatom, a finer k-mesh than the energies' moved an energy of adsorption by up to 0.009 eV (0.6%), a wider cell (where the site was the same) by 0.01 eV (0.7%), and more held layers by 0.06 eV (3.8%), where the percentages are of those energies' mean size.", "method": "Plane-wave PAW DFT in our DFT code. rev-vdW-DF2 made the structures and vibrations, from starts that learned potentials proposed, and r²SCAN+rVV10, optB88-vdW and RPBE are single points on those structures. optB88-vdW is close kin to rev-vdW-DF2, so their agreement shows little, and RPBE has no dispersion, so it binds large fragments too weakly. A star marks what is adsorbed. Each fragment is alone in its cell on a clean face, where a film that grows is crowded and rough. Energies are electronic, with no zero-point energy unless they say so. The slab is Ta27Si60, with its lowest 45 atoms held, in a cell of 1.53 nm² by 25 Å, with a dipole correction. Its k-mesh is 2×2 shifted for structures and 3×3 shifted for energies, which are extrapolated from a Gaussian smearing of 0.2 eV. Each energy had a search for lower electronic states. rev-vdW-DF2's also tested for a magnet, and the other methods have spin only where it found one. Wavenumbers are with the slab held still, so by the reduced mass the stretch of a bond to one of its atoms is too low, by up to about half where that atom is much the lighter. Reactants and products are each at their lowest found, and apart, from runs that aren't among those timed here. For a metal complex that any cycle doses, a whole silane, H2, O2, O3 and N2O, that is only among the forms in which it lands from the gas. Free molecules and solids were relaxed in rev-vdW-DF2 too, in cells and meshes of their own, and each method has one cutoff for them and the slab. Atoms count as bonded within 1.22 times the sum of their covalent radii plus 0.1 Å, and hollows of different stacking aren't told apart.", "search": "The learned potential PET-MAD began 18 scans and 40 guesses with the bonds half made, and refined the lowest, which it also tried at 24 other places. Another learned potential climbed from 32 copies of the lowest tops. DFT tried 4 of the lowest paths, and a lower one may exist. Moves between sites and conformers are taken to be faster than the step. One calculator jumped between all these structures, which is the likely cause of any warning on its trajectory's energy.", "known_errors": ["Against 15 barriers of small molecules on Ru, Rh, Ir and NiAl, derived from measurements (three are those of functionals that match molecular beams, one of them RPBE), the mean absolute error was 0.41 eV (46% of the mean size) in rev-vdW-DF2, 0.50 (55%) in r²SCAN+rVV10, 0.35 (39%) in optB88-vdW and 0.16 (18%) in RPBE. On average rev-vdW-DF2 put the 7 from the gas 0.56 eV (77%) too low, the 5 splittings on the surface 0.29 eV (31%) too low and the 3 recombinations 0.28 eV (22%) too high. In rev-vdW-DF2, 29 differences between them of over 0.2 eV (0.87 on average) were 58% off, and 86% had the right sign. So rev-vdW-DF2 missed our pass mark (0.2 eV and 25%, with differences under 50% off and 85% right in sign). RPBE met it. Trends between faces are barely tested. No measured case had a halogen, a precursor or a large ligand, or was on Mo or a silicide.", "A random 162 steps were searched again on PET-MAD alone, about three times as hard and from another seed. In rev-vdW-DF2 its top was over 0.1 eV lower (about 14% of a typical barrier) in 24, and that much higher in 11. Only 10 of the lower ones were converged saddles that lead to the products, and those were at most 0.5 eV lower.", "As a test of the program alone, VASP made r²SCAN+rVV10 single points on the same structures for 1099 steps of smaller fragments without spin. Its barriers differed from our DFT code's by a mean 0.004 eV (0.6% of their mean size), and by at most 0.03."], "outcome": "The top is a saddle that was converged on DFT's forces, with a negative curvature along its mode. DFT relaxations from its two sides gave the structures before and after it. Those could stop at 0.05 eV/Å, so either may be a shelf and no true minimum.", "top_above_the_reactants_eV": {"rev-vdW-DF2": 1.39, "r²SCAN+rVV10": 1.55, "optB88-vdW": 1.4, "RPBE": 1.72, "range": "0.33 eV, 22% of their mean size (0.16 eV without RPBE)"}, "top_above_the_free_molecule_eV": {"rev-vdW-DF2": 0.09, "r²SCAN+rVV10": 0.07, "optB88-vdW": 0.12, "RPBE": 1.79, "range": "1.72 eV, 332% of their mean size (0.05 eV without RPBE)", "signs": "agree"}, "reaction_energy_eV": {"rev-vdW-DF2": -1.01, "r²SCAN+rVV10": -0.95, "optB88-vdW": -0.89, "RPBE": -0.28, "range": "0.73 eV, 93% of their mean size (0.12 eV without RPBE)", "signs": "agree"}, "rates": {"about": "By transition-state theory, at kT/h over the highest in free energy of the top and the two sides, with no tunnelling, diffusion or count of equivalent paths. Where two fragments meet, a constant is per site, and is to be multiplied by both coverages. The adsorbate's atoms vibrate harmonically on a rigid slab, with imaginary modes and those under 50 cm⁻¹ raised to that, which understates the entropy of what is loosely bound.", "°C": [200, 300, 400], "forward": {"rev-vdW-DF2_zero_point_change_to_the_top_eV": -0.05, "rev-vdW-DF2_prefactor_over_the_top_at_300_°C_per_s": "1.0e+13", "log10_rate_constant_per_s": {"rev-vdW-DF2": [-1.3, 1.2, 3.0], "r²SCAN+rVV10": [-3.0, -0.2, 1.8], "optB88-vdW": [-1.4, 1.1, 2.9], "RPBE": [-4.8, -1.7, 0.6], "range": [3.5, 2.9, 2.4], "range_without_RPBE": [1.7, 1.4, 1.2]}}, "backward": {"rev-vdW-DF2_zero_point_change_to_the_top_eV": -0.04, "rev-vdW-DF2_prefactor_over_the_top_at_300_°C_per_s": "5.2e+13", "log10_rate_constant_per_s": {"rev-vdW-DF2": [-11.4, -7.0, -3.9], "r²SCAN+rVV10": [-12.6, -8.0, -4.7], "optB88-vdW": [-10.3, -6.1, -3.1], "RPBE": [-7.3, -3.6, -1.0], "range": [5.3, 4.4, 3.7], "range_without_RPBE": [2.3, 1.9, 1.6]}}, "from_the_gas": {"about": "Of an ideal gas that is trapped at every collision, and then either leaves or takes this step, on 15 sites a nm².", "collisions_per_site_and_s_at_10_Pa": [5700.0, 5200.0, 4800.0], "log10_chance_per_collision": {"rev-vdW-DF2": [-7.3, -7.1, -6.9], "r²SCAN+rVV10": [-7.1, -6.9, -6.7], "optB88-vdW": [-7.6, -7.3, -7.1], "RPBE": [-25.4, -22.0, -19.5], "range": [18.3, 15.1, 12.8], "range_without_RPBE": [0.5, 0.4, 0.4]}}}, "in_rev-vdW-DF2": {"apart": {"cyclo[CH(SiCl3)CHCHCHCH]*": "C to 1 Si (×2); C to 1 Ta (×2)", "Cl*": "Cl to 1 Si and 1 Ta", "cyclo[CH(SiCl2)CHCHCHCH]*": "Si to 1 Si and 2 Ta; Cl to 1 Ta; C to 1 Si (×2); C to 1 Ta (×2)"}, "along_the_path": {"before": {"eV_against_the_top_on_the_structures_mesh": -1.41, "parting_Si2–Cl3_Å": 2.05, "bonded": "C to 1 Si (×2); C to 1 Ta (×2)"}, "top": {"eV_against_the_top_on_the_structures_mesh": 0.0, "parting_Si2–Cl3_Å": 3.14, "bonded": "Cl to 1 Si and 1 Ta; C to 1 Si (×2); C to 1 Ta (×2)"}, "after": {"eV_against_the_top_on_the_structures_mesh": -0.27, "parting_Si2–Cl3_Å": 4.67, "bonded": "Cl to 1 Si and 1 Ta; C to 1 Si (×2); C to 1 Ta (×2)"}}, "at_the_top": {"bonds_to_the_slab_Å": {"Cl3–Si(s)": [2.58], "Cl3–Ta(s)": [2.59], "C7–Si(s)": [1.95], "C9–Ta(s)": [2.64], "C11–Ta(s)": [2.56], "C13–Si(s)": [1.93]}, "own_bonds_Å": {"Cl1–Si2": 2.1, "Si2–Cl4": 2.09, "Si2–C5": 1.9, "C5–C7": 1.56, "C7–C9": 1.51, "C9–C11": 1.38, "C5–C13": 1.56, "C11–C13": 1.5}, "bader_charge_e": -1.9, "bader_charges_e": {"Cl1": -0.73, "Si2": 2.02, "Cl3": -0.59, "Cl4": -0.72, "C5": -0.64, "C7": -0.56, "C9": -0.15, "C11": -0.16, "C13": -0.58}, "work_function_eV": {"clean": 4.94, "with_it": 5.01}, "d_band_centre_of_the_bonded_atoms_when_clean_eV": 0.62, "moment_of_the_cell_μB": 0.69, "largest_move_of_a_slab_atom_Å": 0.35, "wavenumbers_cm-1": "107i 21 32 38 83 90 108 149 154 173 212 215 267 300 376 425 505 520 602 675 712 731 745 851 879 885 934 979 1000 1034 1072 1153 1174 1209 1215 1292 1455 2831 2918 2968 3082 3114", "structure_Å": "Cl1 0.00 0.00 3.37; Si2 -1.17 1.74 3.37; Cl3 -3.80 1.32 1.70; Cl4 -0.85 2.73 5.18; C5 -0.51 2.80 1.94; H6 -0.70 2.07 1.14; C7 0.97 3.30 1.85; H8 1.65 2.95 2.64; C9 0.84 4.80 1.76; H10 1.68 5.47 1.94; C11 -0.48 5.20 1.70; H12 -0.82 6.23 1.82; C13 -1.43 4.05 1.76; H14 -2.20 4.17 2.54; Ta(s) -3.05 1.53 -0.77; Si(s) -5.39 0.33 -0.07; Si(s) 1.59 3.04 0.02; Ta(s) 0.19 5.19 -0.77; Si(s) -2.23 3.91 0.00"}}, "notes": ["cyclo[CH(SiCl3)CHCHCHCH]* is taken as it lands from the gas, with no full bond from its Si to the slab. A form with one may be much lower, and may be the one in which it lands on another face.", "The top's structure and vibrations were found without spin. Its single point has spin, which lowers it by 0.03 eV in rev-vdW-DF2."], "run_times": ["a search for a fragment's poses with the learned potential PET-MAD (101 atoms): 864 s on 16 vCPUs (Intel Xeon).", "a search for a step's saddles with the learned potential PET-MAD (101 atoms): 1,978 s on 16 vCPUs (Intel Xeon).", "rev-vdW-DF2 search for a saddle and its ends in our DFT code, with the learned potential PET-MAD choosing the steps, 2 runs (101 atoms): 2,846 to 3,983 s each on 16 vCPUs (Intel Xeon).", "rev-vdW-DF2 relaxation of a slab in our DFT code (87 atoms): 36 s on 16 vCPUs (AMD EPYC).", "rev-vdW-DF2 single point on a slab in our DFT code, with a search for lower electronic states, 3 runs (87 to 101 atoms): 24 to 1,111 s each on 16 vCPUs (AMD EPYC, Intel Xeon).", "r²SCAN+rVV10 single point on a slab in our DFT code, with a search for lower electronic states (87 atoms): 135 s on 16 vCPUs (AMD EPYC).", "optB88-vdW single point on a slab in our DFT code, with a search for lower electronic states (87 atoms): 43 s on 16 vCPUs (AMD EPYC).", "RPBE single point on a slab in our DFT code, with a search for lower electronic states (87 atoms): 48 s on 16 vCPUs (AMD EPYC).", "searches for saddles and their ends with a learned potential, and not DFT (101 atoms): 12 s on one shared H100.", "r²SCAN+rVV10 single point on a slab in our DFT code, with a search for lower electronic states (101 atoms): 632 s on 32 vCPUs (Intel Xeon).", "optB88-vdW single point on a slab in our DFT code, with a search for lower electronic states (101 atoms): 182 s on 32 vCPUs (AMD EPYC).", "RPBE single point on a slab in our DFT code, with a search for lower electronic states (101 atoms): 135 s on 32 vCPUs (AMD EPYC).", "rev-vdW-DF2 force constants of an adsorbate by finite differences in our DFT code, 3 runs (101 atoms): 406 to 703 s each on 16 vCPUs (AMD EPYC)."]}